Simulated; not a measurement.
{"formula": "Zr2Ni2Ga", "space_group": "Immm", "property": "orbital make-up of the electronic states", "method": {"name": "r²SCAN, with Löwdin's projections of the states", "program": "our DFT code", "known_error": "In our tests on 61 crystals, our DFT code and VASP agreed within 0.05 eV on a centre and 1 point on a share nine times in ten, but another choice of orbitals often changes a share by 10 to 60% of itself, and typically moves a centre by 0.1 eV, or by 0.3 for an early metal's d and 0.7 for a metal's p."}, "notes": ["Our DFT code projects the states on free atoms' orbitals, made orthogonal by Löwdin's method, and our own script averages over energy, so counts and shares are approximate.", "A shell's centre is the mean energy of the middle 80% of its filled states, over all its element's atoms, and its marks are the means around their 10% and 90% points. Its count includes its share of the bonds, so a formally empty shell has one too.", "Energies are from the Fermi level, and states are counted down to −12 eV, or −17 for Zr 4d, Ga 4s and Ga 4p. A shell may have gaps between its marks, so its centre is a mean and needn't be a level. Weight in a distant band can pull a mark far out, and the centre too.", "Densities of states are of both spins, and are converged to about 5%, except beside narrow peaks and in dips. Those at the Fermi level are averaged over about 0.1 eV, so beside a steep edge they take in its tail.", "The rest of the states lies in shells that aren't named, such as most elements' outer s, or in no orbital, as between the atoms. Most metals' empty p shells aren't projected on, so their neighbours' counts and shares take in part of that weight."], "caution": "The crystal's structure or ground state is in some doubt; see the notes after the results.", "structure": {"cell": {"a": 3.957, "b": 5.147, "c": 7.831}, "sites": [["Zr", "4i", 0, 0, 0.2969], ["Ni", "4g", 0, 0.27, 0], ["Ga", "2b", 0, 0.5, 0.5]], "relaxed_in": "r²SCAN", "starting_structure": "a calculated one from the Alexandria database"}, "values": {"filled_shells": {"Zr 4d": {"electrons_per_atom": 3.1, "centre_eV": -2.12, "lower_mark_eV": -4.8, "upper_mark_eV": -0.3}, "Ni 3d": {"electrons_per_atom": 8.8, "centre_eV": -2.41, "lower_mark_eV": -3.5, "upper_mark_eV": -1.2}, "Ga 4s": {"electrons_per_atom": 1.2, "centre_eV": -7.25, "lower_mark_eV": -8.5, "upper_mark_eV": -3.0}, "Ga 4p": {"electrons_per_atom": 2.7, "centre_eV": -2.93, "lower_mark_eV": -5.2, "upper_mark_eV": -0.4}}, "states_at_the_fermi_level_per_eV_per_atom": 0.7, "mean_states_per_eV_per_atom_in_ranges_from_the_fermi_level": {"−1.5 to 0 eV": 0.83, "−0.3 to 0 eV": 0.91, "0 to 0.3 eV": 0.63, "0 to 1.5 eV": 0.79}, "shares_at_the_fermi_level_percent": {"Zr 4d": 52, "Ni 3d": 27, "Ga 4p": 14, "Ga 4s": 1, "the rest": 7}, "states_at_the_fermi_level_per_eV_per_atom_of_its_element": {"Zr 4d": 0.91, "Ni 3d": 0.47, "Ga 4s": 0.018, "Ga 4p": 0.49}}, "ground_state": {"method": "r²SCAN", "program": "our DFT code", "energy_above_hull_meV_per_atom": 40, "magnetic_order": "none"}, "notes_on_the_results": {"notes": ["Within 1.5 eV of the Fermi level the density of states, per eV and atom and averaged over about 0.1 eV, is highest (1.23) at +0.55 eV. It stays above half of that from +0.18 to +1.18 eV. Within 1.5 eV of the Fermi level it is lowest (0.46) at the upper end of that range.", "The remaining notes are on the crystal's structure and ground state.", "Another structure of this formula, one built by analogy with a form of Zr₂Ni₂In, in space group P4/mbm, lies 15 meV per atom below the crystal."]}, "run_times": {"this_property": ["Our DFT code, r²SCAN single point with density of states (5 atoms, 11×11×11 k-mesh, 21×21×21 k-mesh for the density of states): 40 s on 16 vCPUs (Intel Xeon)."]}}